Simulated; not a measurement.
{"subject": "a clean grain boundary", "material": "Ru (hcp)", "boundary": "(32-51) twin boundary", "method": "Plane-wave PAW DFT in our DFT code, at 0 K, without vibrations or spin–orbit coupling. The cell is a periodic bicrystal of 92 atoms, with two equivalent boundaries about 13 Å apart. r²SCAN relaxed its atoms (to 0.01 eV/Å, from a shaken start in place of the program's test for saddles) and its third vector, with the other two held at r²SCAN's bulk lattice. The boundary's energy is the bicrystal's excess over the perfect crystal, on the same k-points in the plane. The work of separation is the energy to part one boundary into two faces in the same repeat, so it has no plastic work and no larger reconstruction. The faces are as the cut leaves them, and may keep part of the boundary. r²SCAN relaxed the faces on a coarser mesh, and their energy is on the bicrystal's. The values in PBEsol and RPBE are single points on r²SCAN's structures, scaled evenly to each method's own bulk volume. The bicrystal's mesh has 62 k-points, a Gaussian smearing of 0.15 eV is extrapolated to none, and the smooth cutoff's middle is 450 eV in r²SCAN, 450 eV in PBEsol and 450 eV in RPBE. The search for lower electronic states was on for these energies.", "search": "Potentials only proposed the structures. 894 trials, many with annealing, varied the grains' slide and the boundary's number of atoms, in repeats of up to 2 coincidence cells. Most ran on the learned potential NEP89, and the learned potential PET-MAD ranked the best. The first two searches, which were independent, ended on the same energy. r²SCAN relaxed 4 candidates, and this is the lowest that ended soundly, or the simplest within 0.003 J/m² plus 0.7% of it. The cut is the weakest that the potential found among 72 flat and wavy ones, with the two weakest compared in r²SCAN.", "lab_check": "This sort missed its lab check, of clean boundaries in metals. The median of three of our higher-energy boundaries stood for a polycrystal. The energies were measured hot, and ours are at 0 K. Works of separation are unchecked.", "our_tests": "These are of samples from all our crystals. Of 62 boundaries searched again, about three times as long and from other seeds, 4 fell by 3 to 5% in energy and no other by over 1%. In 30, grains 1.7 times as thick changed the energy by 1.3% on average (at most 6.5%), and the excess volume by 0.03 Å (10% of its mean). Relaxing 13 again, with no symmetry and the program's own tolerances and test for saddles, left 12 within 0.5%, while one grain of the other transformed. On six, VASP's r²SCAN was within 3% of our DFT code's in the work of separation, and in the energy within 4%, or 0.003 J/m² for a twin of 0.02.", "geometry": {"relation": "The upper grain is the lower one turned by 180° about the boundary's normal.", "disorientation_deg": 19, "lower_grain's_directions": {"x": "[1-10-1]"}, "r²SCAN_lattice_constants_A": [2.704, 2.704, 4.262], "in_series": ["twins by 180° about the boundary's normal"]}, "boundary_energy_J_m2": {"r²SCAN": 2.02, "PBEsol": 2.137, "RPBE": 1.84}, "work_of_separation_J_m2": {"r²SCAN": 5.12, "PBEsol": 5.57, "RPBE": 4.36}, "agreement": "The methods agree on the sign of the boundary's energy, and span 15% of r²SCAN's value. The methods agree on the sign of the work of separation, and span 24% of r²SCAN's value.", "r²SCAN_form": {"about": "A bond joins atoms within 3.24 Å. An atom is disturbed if its nearest shells, of twelve or more atoms, lie, as a root mean square, over a tenth of the shortest bond from their places in either grain. A hole's radius is the distance from its middle to the nearest nucleus. Counts are for one boundary.", "excess_volume_A3_per_A2": 0.28, "repeat_in_coincidence_cells": 1, "repeat's_area_A2": 50.6, "the_boundary's_plane_is": "a mirror", "disturbed_atoms_per_nm2": 23.7, "net_bonds_missing_per_nm2": 11.8, "bonds_cut_in_separation_per_nm2": 49.4, "shortest_distances_A": {"bicrystal": {"Ru–Ru": 2.29}, "bulk": {"Ru–Ru": 2.64}}, "roomiest_hole's_radius_A": {"bicrystal": 2.18, "bulk": 1.89}}, "r²SCAN_sites": {"about": "The 12 most disturbed of the boundary's unlike sites, and then the bulk's.", "columns": ["element", "height_over_the_boundary_A", "in_each_repeat", "bonds", "shortest_bond_A", "mean_bond_A", "voronoi_volume_A3", "bader_charge_e"], "rows": [["Ru", 1.15, 2, 10, 2.29, 2.6, 13.5, -0.02], ["Ru", 1.18, 2, 10, 2.36, 2.59, 13.8, 0.01], ["Ru", 0.0, 1, 13, 2.65, 2.87, 16.4, -0.02], ["Ru", 0.0, 1, 12, 2.65, 2.82, 16.2, -0.01], ["Ru", 0.0, 1, 11, 2.59, 2.62, 13.6, 0.0], ["Ru", 2.0, 2, 11, 2.58, 2.71, 15.1, -0.01], ["Ru", 0.0, 1, 12, 2.62, 2.66, 13.3, 0.0], ["Ru", 1.9, 2, 11, 2.58, 2.7, 14.8, -0.02], ["Ru", 1.36, 2, 12, 2.6, 2.7, 14.0, 0.01], ["Ru", 1.4, 2, 12, 2.58, 2.71, 14.1, -0.01], ["Ru", 3.06, 2, 12, 2.6, 2.71, 13.9, 0.0], ["Ru", 2.56, 2, 12, 2.57, 2.67, 13.4, 0.0], ["Ru", "bulk", null, 12, 2.64, 2.67, 13.5, 0.0]]}, "r²SCAN_other_forms": [{"repeat_in_coincidence_cells": 2, "boundary_energy_J_m2": 2.11, "excess_volume_A3_per_A2": 0.28}, {"repeat_in_coincidence_cells": 1, "boundary_energy_J_m2": 2.113, "excess_volume_A3_per_A2": 0.3}], "r²SCAN_structure": {"about": "The relaxed bicrystal, in Cartesian Å. One boundary lies at z = 12.54, and the other at about 0.", "cell": [[6.333, 0.0, 0.0], [-2.327, 7.996, 0.0], [0.0, 0.0, 25.083]], "atoms": ["Ru 1.87 1.68 0.00", "Ru 5.64 1.11 0.00", "Ru 3.01 6.43 0.00", "Ru 0.40 5.96 0.00", "Ru 0.11 3.36 1.15", "Ru 3.88 2.81 1.18", "Ru 3.59 0.18 1.36", "Ru -1.33 7.66 1.40", "Ru 4.73 5.15 1.90", "Ru 2.17 4.66 2.00", "Ru 1.85 2.04 2.56", "Ru 5.58 1.47 2.64", "Ru 3.00 6.92 2.98", "Ru 0.42 6.40 3.06", "Ru 0.14 3.82 3.63", "Ru 3.87 3.29 3.71", "Ru 3.59 0.68 4.11", "Ru 1.01 0.16 4.17", "Ru -1.59 5.59 4.58", "Ru 2.16 5.07 4.67", "Ru 1.85 2.47 5.19", "Ru 5.60 1.95 5.28", "Ru 3.00 7.37 5.67", "Ru 0.41 6.85 5.76", "Ru 0.14 4.25 6.23", "Ru 3.87 3.75 6.31", "Ru 3.60 1.15 6.78", "Ru 1.00 0.63 6.87", "Ru -1.60 6.05 7.26", "Ru 2.15 5.52 7.35", "Ru 1.85 2.92 7.87", "Ru 5.60 2.40 7.96", "Ru 3.00 7.83 8.37", "Ru 0.42 7.31 8.43", "Ru 0.13 4.70 8.83", "Ru 3.87 4.17 8.91", "Ru 3.59 1.60 9.48", "Ru 1.00 1.08 9.57", "Ru -1.57 6.53 9.90", "Ru 2.16 5.96 9.98", "Ru 1.83 3.34 10.54", "Ru -0.73 2.85 10.64", "Ru 5.34 0.34 11.14", "Ru 0.42 7.81 11.18", "Ru 0.13 5.19 11.36", "Ru 3.89 4.64 11.39", "Ru 2.14 6.32 12.54", "Ru -1.63 6.89 12.54", "Ru 1.00 1.57 12.54", "Ru 3.60 2.03 12.54", "Ru 3.89 4.64 13.69", "Ru 0.13 5.19 13.72", "Ru 0.42 7.81 13.90", "Ru 5.34 0.34 13.94", "Ru -0.73 2.85 14.44", "Ru 1.83 3.34 14.54", "Ru 2.16 5.96 15.10", "Ru -1.57 6.53 15.19", "Ru 1.00 1.08 15.52", "Ru 3.59 1.60 15.60", "Ru 3.87 4.17 16.17", "Ru 0.13 4.70 16.26", "Ru 0.42 7.31 16.65", "Ru 3.00 7.83 16.72", "Ru 5.60 2.40 17.12", "Ru 1.85 2.92 17.21", "Ru 2.15 5.52 17.73", "Ru -1.60 6.05 17.82", "Ru 1.00 0.63 18.22", "Ru 3.60 1.15 18.30", "Ru 3.87 3.75 18.77", "Ru 0.14 4.25 18.85", "Ru 0.41 6.85 19.32", "Ru 3.00 7.37 19.41", "Ru 5.60 1.95 19.81", "Ru 1.85 2.47 19.89", "Ru 2.16 5.07 20.41", "Ru -1.59 5.59 20.50", "Ru 1.01 0.16 20.91", "Ru 3.59 0.68 20.98", "Ru 3.87 3.29 21.37", "Ru 0.14 3.82 21.45", "Ru 0.42 6.40 22.03", "Ru 3.00 6.92 22.11", "Ru 5.58 1.47 22.44", "Ru 1.85 2.04 22.52", "Ru 2.17 4.66 23.08", "Ru 4.73 5.15 23.19", "Ru -1.33 7.66 23.69", "Ru 3.59 0.18 23.72", "Ru 3.88 2.81 23.90", "Ru 0.11 3.36 23.94"]}, "notes_on_the_results": {"doubts": ["In r²SCAN and RPBE the cleaved cell is spin-polarised."]}, "run_times": ["search for the boundary's low forms, on the learned potential NEP89 (in LAMMPS) and the learned potential PET-MAD, 2 runs: 335 to 369 s each on 16 vCPUs (AMD EPYC, Intel Xeon).", "r²SCAN relaxation of the bulk, in our DFT code (2 atoms): 21 s on 16 vCPUs (AMD EPYC).", "r²SCAN relaxation of one form of the boundary, with single points of it and of the perfect crystal, in our DFT code, 3 runs (90 to 92 atoms): 446 to 614 s each on 16 vCPUs (AMD EPYC).", "r²SCAN relaxation of one form of the boundary, with single points of it and of the perfect crystal, in our DFT code (178 atoms): 935 s on 32 vCPUs (AMD EPYC).", "r²SCAN single points of the bicrystal and the perfect crystal, in our DFT code, 2 runs (90 to 92 atoms): 1,024 to 1,554 s each on 16 vCPUs (AMD EPYC).", "search for the weakest cut, on the learned potential PET-MAD (92 atoms): 82 s on 16 vCPUs (AMD EPYC).", "r²SCAN relaxation and single point of the cleaved cell, in our DFT code, 2 runs (92 atoms): 4,509 to 7,433 s each on 32 vCPUs (Intel Xeon).", "PBEsol relaxation of the bulk, in our DFT code (2 atoms): 17 s on 16 vCPUs (AMD EPYC).", "PBEsol single points of the bicrystal and the perfect crystal, in our DFT code (92 atoms): 514 s on 16 vCPUs (AMD EPYC).", "PBEsol single point of the cleaved cell, in our DFT code (92 atoms): 1,079 s on 32 vCPUs (Intel Xeon).", "RPBE relaxation of the bulk, in our DFT code (2 atoms): 17 s on 16 vCPUs (AMD EPYC).", "RPBE single points of the bicrystal and the perfect crystal, in our DFT code (92 atoms): 697 s on 16 vCPUs (AMD EPYC).", "RPBE single point of the cleaved cell, in our DFT code (92 atoms): 851 s on 32 vCPUs (AMD EPYC).", "r²SCAN single points of the bicrystal and the perfect crystal, in our DFT code (178 atoms): 3,628 s on 32 vCPUs (AMD EPYC)."]}